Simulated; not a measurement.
{"formula": "C16H6N4O4", "space_group": "P2_1", "property": "effective masses", "method": {"name": "r²SCAN+rVV10 without spin–orbit coupling or phonons, as the bare bands' conductivity masses, averaged over each edge's carriers at 300 K", "program": "The DFT code and BoltzTraP2 26.3.1"}, "notes": ["A carrier's mass is the harmonic mean over directions.", "The distance to the next band is the least at one k-point, among the states within 0.1 eV of the edge.", "Values are capped at 50 mₑ. A heavier mass is only rough, and the interpolation's noise can make it far too light.", "Coordinates of k are in the reciprocal axes of the conventional cell."], "caution": "The crystal's structure or ground state is in some doubt; see the notes after the results.", "values": {"electron_mass_mₑ": 3.4, "electron_masses_by_direction_mₑ": {"along b": 1.9, "along a": 2.8, "normal to the ab plane": "over 50"}, "electron_density_of_states_mass_mₑ": 4.2, "effective_density_of_conduction_states_at_300_K_per_cm3": 2.2e+20, "conduction_bottom_at": "zone-boundary point k = (0.5, 0.5, −0.5)", "distance_to_the_next_conduction_band_eV": 0.0, "hole_mass_mₑ": 7.0, "hole_masses_by_direction_mₑ": {"along b": 3.3, "along a": 8.6, "along c": "over 50"}, "hole_density_of_states_mass_mₑ": 7.4, "effective_density_of_valence_states_at_300_K_per_cm3": 5e+20, "valence_top_at": "zone-boundary point k = (0, 0.5, 0.5)", "distance_to_the_next_valence_band_eV": 0.0}, "structure": {"cell": {"a": 3.67, "b": 8.433, "c": 20.164, "beta": 91.74}, "sites": [["C", "2a", 0.0025, 0, 0.1672], ["C", "2a", 0.017, 0.8674, 0.2103], ["C", "2a", 0.033, 0.9763, 0.5976], ["C", "2a", 0.0578, 0.5973, 0.2957], ["C", "2a", 0.0836, 0.2449, 0.6806], ["C", "2a", 0.0778, 0.4645, 0.3386], ["C", "2a", 0.1001, 0.3769, 0.7237], ["C", "2a", 0.1273, 0.9821, 0.1044], ["C", "2a", 0.1711, 0.1221, 0.5754], ["C", "2a", 0.156, 0.7192, 0.1865], ["C", "2a", 0.1741, 0.5882, 0.2298], ["C", "2a", 0.2024, 0.2541, 0.6145], ["C", "2a", 0.2457, 0.521, 0.6997], ["C", "2a", 0.2638, 0.838, 0.0798], ["C", "2a", 0.2745, 0.7086, 0.1204], ["C", "2a", 0.3243, 0.4433, 0.2076], ["H", "2a", 0.0224, 0.8757, 0.5646], ["H", "2a", 0.1037, 0.6133, 0.8169], ["H", "2a", 0.1842, 0.353, 0.3209], ["H", "2a", 0.3096, 0.3635, 0.5948], ["H", "2a", 0.3543, 0.8314, 0.0295], ["H", "2a", 0.3745, 0.5963, 0.102], ["O", "2a", 0.0422, 0.738, 0.9239], ["O", "2a", 0.1588, 0.0337, 0.4673], ["O", "2a", 0.2942, 0.1071, 0.0086], ["O", "2a", 0.4837, 0.2419, 0.4914], ["N", "2a", 0.1248, 0.1198, 0.0599], ["N", "2a", 0.2803, 0.1331, 0.5062], ["N", "2a", 0.3755, 0.6352, 0.679], ["N", "2a", 0.4556, 0.3257, 0.1911]], "relaxed_in": "r²SCAN+rVV10", "starting_structure": "a measured one from the Crystallography Open Database"}, "ground_state": {"method": "r²SCAN+rVV10", "program": "dft", "energy_above_hull_meV_per_atom": 483, "magnetic_order": "none"}, "notes_on_the_results": {"notes": ["Electrons, whose edge lies at the zone-boundary point k = (0.5, 0.5, −0.5): 1.95 mₑ along b, 2.83 along a and 120 normal to the ab plane, with a harmonic mean of 3.43. Their density-of-states mass, with all bands and valleys, is 4.24 mₑ. Two bands meet at the edge, to within 5 meV.", "Holes, whose edge lies at the zone-boundary point k = (0, 0.5, 0.5): 3.27 mₑ along b, 8.55 along a and 120 along c, with a harmonic mean of 6.96. Their density-of-states mass, with all bands and valleys, is 7.37 mₑ. Two bands meet at the edge, to within 5 meV.", "The remaining notes are on the crystal's structure and ground state.", "In our tests on crystals of molecules, so narrow a gap in r²SCAN+rVV10 was typically 25 to 40% narrower than HSE06's, which may itself be too narrow."], "on_the_method": {"known_error": "We have no test on crystals of molecules or on bands as narrow as its electrons' and holes', whose masses depend strongly on the functional, and whose real carriers often hop as small polarons."}}, "run_times": {"this_property": ["r²SCAN+rVV10 single point with band energies, 6 runs (60 atoms, 16 k-points): from 6 s (bands at 2 k-points) to 2.2 min (bands at 320 k-points) on 16 vCPUs, summing to 5.5 min.", "BoltzTraP2, band interpolation and Boltzmann transport (60 atoms, 4 bands, 234 irreducible k-points): 2 s on 4 vCPUs (AMD EPYC).", "Together these used 89 vCPU-minutes."]}}